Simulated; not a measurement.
{"material": "amorphous Si₀.₈Mg₀.₂O₁.₈ on GaN", "family": "amorphous insulators on GaN and silicon carbide", "design": {"channel": "GaN", "host": "Si", "guest": "Mg", "share": 0.2, "nitrogen": 0}, "what": "one cell of amorphous Si₀.₈Mg₀.₂O₁.₈", "formula": "Mg8O72Si32", "method": "Quenched from the melt with the learned potential PET-MAD, which also gave the vibrations, and relaxed with its cell in r²SCAN (our DFT code). The gap with vibrations is from one snapshot, so its difference from the gap at rest is noisy. A gap is at Γ. It passes over one filled level for every 20 anions, and up to as many empty ones that are spread over fewer than ten atoms. The optical permittivity is from r²SCAN in VASP.", "check_against_measurements": {"summary": "Barriers for holes were compared with 18 photoemission values from three groups, mostly of simple oxides on GaN. A change of insulator within one group's values was 0.63 eV off, against 1.03 eV for predicting no change, but among the metal oxides alone it was hardly better than predicting no change. Barriers for electrons failed the same check (1.6 eV off, no better than no change), and oxynitrides, the interface's own dipole and the other properties are unchecked.", "properties": {"barrier for holes": {"bar": "missed, with an error in a change of 0.63 eV, where 0.5 was allowed and predicting no change gives 1.03", "least_change_taken_as_resolved": "0.65 eV"}}, "failed": {"barrier for electrons": "an error in a change of 1.63 eV, against a bar of 0.50 and 1.60 for predicting no change"}}, "known_limit": "Against 12 measured cases on GaN and SiC, ten of this method's conduction edges were within about 0.8 eV, as often high as low. MgO's was about 3 eV too low, and that of an oxide of Al and Ti 1.5 eV too high. So a change in the barrier for electrons between insulators was no better than predicting none.", "caveats": ["By our own rule, a cell is partly crystallised if its cations' strongest Bragg peak is over half a perfect crystal's. Glassy ones have 0.15 to 0.4 of it, and some lie between.", "The hybrid's gaps of these glasses can miss those of real films by about 2 eV either way. Silica's is 9.9 eV against a measured 8.9 (Afanas'ev and Stesmans, 2000), and MgO's barriers on GaN are 2.3 eV for holes and 0.1 for electrons, against a measured 1.2 and 2.8 (Supardan and colleagues, 2019)."], "quench_ps": 13.8, "partly_crystallised": false, "density_g_cm3": 2.34, "optical_permittivity_zz": 2.228, "gap_ev": {"r2scan": 4.915, "hse06": 6.013, "dielectric_dependent_pbe0": 8.778, "dielectric_dependent_pbe0_with_vibrations": 8.824}, "cations": {"Mg": {"anions_around": 4.5, "median_bond_angstrom": 2.023}, "Si": {"anions_around": 4.0, "median_bond_angstrom": 1.619}}, "largest_force_left_ev_angstrom": 0.023, "structure_from_learned_potential": {"lattice_angstrom": [[11.69, 0.0, 0.0], [0.0, 11.69, 0.0], [0.0, 0.0, 11.69]], "sites_fractional": [["O", 0.8019, 0.7179, 0.634], ["Si", 0.4927, 0.1653, 0.1238], ["Si", 0.8357, 0.837, 0.7051], ["Mg", 0.0975, 0.1423, 0.3028], ["Si", 0.7697, 0.0464, 0.586], ["O", 0.2451, 0.1618, 0.2328], ["O", 0.0235, 0.2504, 0.1845], ["O", 0.7296, 0.0893, 0.0326], ["Si", 0.0599, 0.6689, 0.0717], ["O", 0.0586, 0.4914, 0.3874], ["O", 0.4886, 0.9937, 0.6866], ["Si", 0.0806, 0.9147, 0.3084], ["Si", 0.4417, 0.6047, 0.3213], ["O", 0.069, 0.6815, 0.6833], ["O", 0.4272, 0.0445, 0.1173], ["O", 0.1378, 0.7848, 0.312], ["O", 0.317, 0.8709, 0.2145], ["O", 0.6556, 0.7027, 0.0969], ["O", 0.2773, 0.2666, 0.7268], ["Mg", 0.4759, 0.8881, 0.1653], ["Si", 0.2132, 0.9749, 0.5261], ["Si", 0.378, 0.6716, 0.7222], ["Mg", 0.2973, 0.7793, 0.9684], ["Si", 0.2865, 0.2864, 0.195], ["O", 0.8657, 0.8627, 0.0607], ["O", 0.4925, 0.2137, 0.7285], ["Si", 0.1761, 0.1747, 0.708], ["O", 0.1963, 0.7065, 0.1041], ["O", 0.8839, 0.3607, 0.3489], ["Si", 0.0948, 0.2525, 0.0593], ["O", 0.3351, 0.5919, 0.6162], ["Si", 0.5339, 0.6471, 0.0808], ["O", 0.9569, 0.8785, 0.6511], ["O", 0.4349, 0.4069, 0.8276], ["O", 0.9864, 0.6652, 0.1835], ["O", 0.9466, 0.8994, 0.3414], ["Si", 0.7316, 0.1233, 0.1669], ["O", 0.7472, 0.9363, 0.6721], ["Si", 0.0456, 0.7839, 0.6034], ["O", 0.1188, 0.1248, 0.0176], ["Si", 0.131, 0.0187, 0.9253], ["O", 0.8495, 0.4774, 0.9311], ["Si", 0.9321, 0.8501, 0.9461], ["Si", 0.5299, 0.508, 0.8505], ["O", 0.849, 0.8129, 0.839], ["O", 0.8549, 0.3565, 0.7464], ["O", 0.2832, 0.6812, 0.8253], ["O", 0.2479, 0.3863, 0.286], ["Si", 0.8333, 0.6918, 0.5022], ["Si", 0.9038, 0.321, 0.2172], ["O", 0.6023, 0.1459, 0.2091], ["O", 0.1585, 0.8556, 0.5685], ["O", 0.2283, 0.936, 0.9772], ["O", 0.1708, 0.0842, 0.8101], ["O", 0.5196, 0.6971, 0.3866], ["Si", 0.933, 0.449, 0.4426], ["O", 0.0988, 0.9868, 0.1972], ["O", 0.4267, 0.5046, 0.4158], ["O", 0.739, 0.7501, 0.4191], ["O", 0.4092, 0.793, 0.664], ["O", 0.061, 0.4574, 0.7667], ["O", 0.9562, 0.3829, 0.5605], ["O", 0.2139, 0.3196, 0.0787], ["O", 0.1489, 0.9956, 0.4038], ["O", 0.7919, 0.0189, 0.2347], ["O", 0.5588, 0.875, 0.503], ["O", 0.6105, 0.8651, 0.2705], ["Si", 0.1663, 0.3888, 0.3979], ["Si", 0.7713, 0.3953, 0.8494], ["Si", 0.6604, 0.1661, 0.9386], ["O", 0.3486, 0.954, 0.5157], ["O", 0.6571, 0.4639, 0.8127], ["O", 0.9711, 0.7307, 0.4858], ["O", 0.4406, 0.7516, 0.0569], ["O", 0.0083, 0.9601, 0.9047], ["O", 0.0613, 0.5435, 0.0041], ["Mg", 0.0284, 0.6576, 0.3395], ["Si", 0.6083, 0.803, 0.394], ["Si", 0.8634, 0.0125, 0.3551], ["Si", 0.4066, 0.3186, 0.7241], ["O", 0.1861, 0.0939, 0.5935], ["O", 0.3114, 0.6539, 0.2985], ["O", 0.493, 0.5749, 0.1978], ["O", 0.1068, 0.2687, 0.4191], ["O", 0.9441, 0.1208, 0.3725], ["O", 0.6417, 0.0889, 0.827], ["O", 0.4963, 0.6163, 0.7702], ["O", 0.8792, 0.1189, 0.6092], ["O", 0.7719, 0.9922, 0.4555], ["O", 0.9133, 0.4351, 0.1403], ["Si", 0.5697, 0.1026, 0.7092], ["Mg", 0.2573, 0.0161, 0.1374], ["Mg", 0.1232, 0.6016, 0.8092], ["Si", 0.2503, 0.7545, 0.2283], ["O", 0.85, 0.5591, 0.4566], ["O", 0.4288, 0.386, 0.6051], ["O", 0.0574, 0.246, 0.6865], ["O", 0.6522, 0.1204, 0.6007], ["O", 0.7991, 0.2419, 0.1832], ["O", 0.2344, 0.4336, 0.507], ["Si", 0.986, 0.3692, 0.7015], ["Mg", 0.9876, 0.1977, 0.5212], ["O", 0.0131, 0.3241, 0.9741], ["O", 0.5261, 0.548, 0.9817], ["Mg", 0.7438, 0.8241, 0.1566], ["Si", 0.4543, 0.9007, 0.5908], ["Si", 0.3603, 0.4828, 0.5354], ["Si", 0.9585, 0.448, 0.0088], ["O", 0.4213, 0.2768, 0.1689], ["O", 0.5403, 0.2018, 0.9977], ["O", 0.7334, 0.2806, 0.9158], ["O", 0.0318, 0.7473, 0.9597]]}, "structure_after_r2scan": {"lattice_angstrom": [[11.589, 0.145, -0.005], [0.145, 11.69, -0.216], [-0.005, -0.216, 11.767]], "sites_fractional": [["O", 0.8008, 0.7187, 0.6358], ["Si", 0.4914, 0.1598, 0.1202], ["Si", 0.8377, 0.8363, 0.7089], ["Mg", 0.096, 0.1452, 0.3014], ["Si", 0.7787, 0.0481, 0.5874], ["O", 0.2419, 0.1622, 0.2282], ["O", 0.0186, 0.2534, 0.186], ["O", 0.7387, 0.0922, 0.0313], ["Si", 0.0528, 0.6714, 0.0728], ["O", 0.0538, 0.4926, 0.3878], ["O", 0.4905, 0.0032, 0.6837], ["Si", 0.0815, 0.9162, 0.3054], ["Si", 0.4434, 0.6009, 0.3202], ["O", 0.0934, 0.6678, 0.652], ["O", 0.4264, 0.0395, 0.1128], ["O", 0.1384, 0.7849, 0.3102], ["O", 0.3172, 0.8673, 0.2115], ["O", 0.6619, 0.6847, 0.0998], ["O", 0.2816, 0.2573, 0.7276], ["Mg", 0.479, 0.885, 0.1645], ["Si", 0.2105, 0.9756, 0.5222], ["Si", 0.3861, 0.6787, 0.7221], ["Mg", 0.2998, 0.7771, 0.9707], ["Si", 0.2828, 0.2853, 0.1928], ["O", 0.8583, 0.8656, 0.0618], ["O", 0.5034, 0.2236, 0.7356], ["Si", 0.1746, 0.1723, 0.7122], ["O", 0.1921, 0.7044, 0.1035], ["O", 0.8813, 0.3607, 0.3538], ["Si", 0.0882, 0.2535, 0.0605], ["O", 0.3522, 0.5933, 0.6163], ["Si", 0.5369, 0.6369, 0.0835], ["O", 0.9666, 0.8644, 0.6672], ["O", 0.4238, 0.4201, 0.8158], ["O", 0.9756, 0.6801, 0.1837], ["O", 0.9482, 0.9022, 0.3415], ["Si", 0.7332, 0.1242, 0.1663], ["O", 0.7555, 0.9388, 0.6685], ["Si", 0.0509, 0.7782, 0.595], ["O", 0.1129, 0.1244, 0.0176], ["Si", 0.1276, 0.017, 0.9243], ["O", 0.8382, 0.4777, 0.9382], ["Si", 0.927, 0.8514, 0.9483], ["Si", 0.5265, 0.5102, 0.8482], ["O", 0.8417, 0.8154, 0.8421], ["O", 0.8549, 0.3573, 0.749], ["O", 0.2854, 0.689, 0.8204], ["O", 0.2459, 0.3872, 0.2862], ["Si", 0.8303, 0.6924, 0.5039], ["Si", 0.8966, 0.3248, 0.2205], ["O", 0.6006, 0.1404, 0.2055], ["O", 0.1543, 0.8579, 0.5567], ["O", 0.2273, 0.9343, 0.9745], ["O", 0.1663, 0.0813, 0.8102], ["O", 0.5177, 0.698, 0.3844], ["Si", 0.9318, 0.449, 0.4479], ["O", 0.097, 0.9853, 0.1952], ["O", 0.432, 0.5031, 0.4139], ["O", 0.7385, 0.7488, 0.4183], ["O", 0.4157, 0.7992, 0.6665], ["O", 0.0555, 0.4678, 0.7715], ["O", 0.9585, 0.3862, 0.5645], ["O", 0.2083, 0.3186, 0.079], ["O", 0.1537, 0.9983, 0.3983], ["O", 0.7949, 0.025, 0.2366], ["O", 0.5599, 0.8766, 0.5026], ["O", 0.6135, 0.8598, 0.2699], ["Si", 0.1656, 0.3924, 0.3987], ["Si", 0.7674, 0.3932, 0.8512], ["Si", 0.6647, 0.1642, 0.9393], ["O", 0.3475, 0.9541, 0.5184], ["O", 0.6518, 0.458, 0.808], ["O", 0.9658, 0.7334, 0.4821], ["O", 0.4438, 0.744, 0.0607], ["O", 0.0044, 0.9579, 0.9074], ["O", 0.051, 0.5412, 0.0166], ["Mg", 0.0264, 0.6594, 0.3356], ["Si", 0.6074, 0.8019, 0.3921], ["Si", 0.8646, 0.0179, 0.356], ["Si", 0.4057, 0.3193, 0.7194], ["O", 0.1772, 0.0937, 0.5935], ["O", 0.3123, 0.651, 0.2947], ["O", 0.497, 0.5669, 0.198], ["O", 0.1111, 0.2724, 0.4218], ["O", 0.9461, 0.1246, 0.376], ["O", 0.647, 0.0842, 0.8274], ["O", 0.5028, 0.6262, 0.7789], ["O", 0.8928, 0.1131, 0.6107], ["O", 0.7735, 0.9973, 0.4552], ["O", 0.9022, 0.4386, 0.1475], ["Si", 0.5761, 0.107, 0.7114], ["Mg", 0.2559, 0.0134, 0.1355], ["Mg", 0.1325, 0.6077, 0.7912], ["Si", 0.2511, 0.7519, 0.2261], ["O", 0.8446, 0.5577, 0.4647], ["O", 0.4229, 0.3755, 0.5964], ["O", 0.0593, 0.252, 0.693], ["O", 0.6613, 0.126, 0.6069], ["O", 0.7914, 0.2468, 0.1867], ["O", 0.2339, 0.4477, 0.5039], ["Si", 0.9854, 0.3753, 0.7052], ["Mg", 0.9964, 0.1972, 0.525], ["O", 0.0041, 0.3246, 0.9781], ["O", 0.5232, 0.5388, 0.982], ["Mg", 0.7536, 0.8019, 0.1616], ["Si", 0.4559, 0.9045, 0.592], ["Si", 0.3649, 0.4822, 0.5321], ["Si", 0.9477, 0.4498, 0.0168], ["O", 0.4184, 0.2734, 0.1661], ["O", 0.5407, 0.1955, 0.9972], ["O", 0.732, 0.2793, 0.9141], ["O", 0.0268, 0.7449, 0.9595]]}, "run_times": ["r²SCAN and HSE06 on the channel's crystal in our DFT code (4 atoms): 11 s on 16 vCPUs (Intel Xeon).", "melt, quench and vibrations of the glass with PET-MAD, 6 runs (112 atoms): 4,597 to 8,632 s each on 4 vCPUs (AMD EPYC).", "r²SCAN relaxation of the glass in our DFT code, 6 runs (112 atoms): 106 to 1,488 s each on 16 vCPUs (AMD EPYC, Intel Xeon).", "levels of the glass in our DFT code, once with HSE06 and twice with dielectric-dependent PBE0, 6 runs (112 atoms): 199 to 477 s each on 16 vCPUs (AMD EPYC, Intel Xeon).", "melt and quench of the insulator on the channel with PET-MAD, 10 runs (303 atoms): 813 to 2,478 s each on 16 vCPUs (AMD EPYC, Intel Xeon).", "r²SCAN relaxation of the stack in our DFT code, 10 runs (393 atoms): 374 to 812 s each on 16 vCPUs (AMD EPYC, Intel Xeon)."]}